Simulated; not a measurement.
{"formula": "Rb2Mg2InBr7", "space_group": "I4/mmm", "property": "orbital make-up of the electronic states", "method": {"name": "r²SCAN+rVV10, with Löwdin's projections of the states", "program": "our DFT code", "known_error": "In our tests on 61 crystals, our DFT code and VASP agreed within 0.05 eV on a centre and 1 point on a share nine times in ten, but another choice of orbitals often changes a share by 10 to 60% of itself, and typically moves a centre by 0.1 eV, or by 0.3 for an early metal's d and 0.7 for a metal's p."}, "notes": ["Our DFT code projects the states on free atoms' orbitals, made orthogonal by Löwdin's method, and our own script averages over energy, so counts and shares are approximate.", "A shell's centre is the mean energy of the middle 80% of its filled states, over all its element's atoms, and its marks are the means around their 10% and 90% points. Its count includes its share of the bonds, so a formally empty shell has one too.", "Energies are from the valence-band top, and states are counted down to −17 eV. A shell may have gaps between its marks, so its centre is a mean and needn't be a level. Weight in a distant band can pull a mark far out, and the centre too.", "The shares of the highest filled and the lowest empty state are means over any states that are degenerate with them. Those within 0.3 eV can differ, since a flatter band nearby can outweigh that state.", "These states are calculated without spin–orbit coupling, which would split Br 4p, In 5p and Rb 4p.", "The remaining notes are on the crystal's structure and ground state.", "The gap of a halide in r²SCAN+rVV10 is typically 25 to 35% too narrow, by our tests."], "caution": "Some of these results are doubtful; see the notes after them.", "values": {"filled_shells": {"Rb 4p": {"electrons_per_atom": 6.0, "centre_eV": -9.43, "lower_mark_eV": -9.5, "upper_mark_eV": -9.4}, "In 5s": {"electrons_per_atom": 2.0, "centre_eV": -1.75, "lower_mark_eV": -3.5, "upper_mark_eV": -0.2}, "In 5p": {"electrons_per_atom": 0.7, "centre_eV": null, "lower_mark_eV": null, "upper_mark_eV": -0.8}, "Br 4p": {"electrons_per_atom": 5.7, "centre_eV": -1.49, "lower_mark_eV": -3.2, "upper_mark_eV": -0.4}}, "shares_within_0.3_eV_of_the_valence_band_top_percent": {"Br 4p": 81, "In 5s": 17, "the rest": 1}, "shares_within_0.3_eV_of_the_conduction_band_bottom_percent": {"In 5p": 35, "Br 4p": 5, "the rest": 61}, "shares_of_the_highest_filled_state_percent": {"Br 4p": 69, "In 5s": 30, "the rest": 1}, "shares_of_the_lowest_empty_state_percent": {"Br 4p": 4, "In 5s": 1, "the rest": 95}}, "structure": {"cell": {"a": 5.259, "c": 27.213}, "sites": [["Rb", "4e", 0, 0, 0.1806], ["Mg", "4e", 0, 0, 0.4012], ["In", "2a", 0, 0, 0], ["Br", "2b", 0, 0, 0.5], ["Br", "4e", 0, 0, 0.305], ["Br", "8g", 0, 0.5, 0.0935]], "relaxed_in": "r²SCAN+rVV10", "starting_structure": "a calculated one from the Alexandria database"}, "ground_state": {"method": "r²SCAN+rVV10", "program": "our DFT code", "energy_above_hull_meV_per_atom": 39, "magnetic_order": "none"}, "notes_on_the_results": {"notes": ["Part of In 5p lies far down, among the s bands, which pull its lower mark down to −14.0 eV, and can pull its centre too, which comes out at −3.81 eV, so neither is given as a value.", "The highest energy at which Rb 4p holds most of the states is −9.36 eV, and the next band begins 4.60 eV above that.", "The rest of the states lies in shells that aren't named, such as most elements' outer s, or in no orbital, as between the atoms. At the conduction-band bottom it is so large that the named shells are a poor description. Most metals' empty p shells aren't projected on, so their neighbours' counts and shares take in part of that weight."]}, "run_times": {"this_property": ["Our DFT code, r²SCAN+rVV10 single point with density of states (12 atoms, 5×5×5 k-mesh, 11×11×11 k-mesh for the density of states): 26 s on 16 vCPUs (Intel Xeon)."]}}